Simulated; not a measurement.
{"formula": "NaNpO2(CO3)", "space_group": "Pmn2_1", "property": "infrared spectrum", "method": {"name": "r²SCAN, from the harmonic vibrations at Γ and the Born charges, with those charges from Berry phases, and with the electronic permittivity in HSE06", "program": "dft", "known_error": "In our tests of r²SCAN on 200 measured infrared and Raman lines of 41 crystals, half of the frequencies were within 1.6% and nine in ten within 7%, soft ones worst, but no intensity was compared with a measurement; none of those tests was on a magnet."}, "notes": ["In our tests HSE06's electronic permittivity was 5% below the measured one in MnO, and 7 to 25% below PBEsol+U's in four oxides.", "By symmetry, the optical modes are 9A2, seen in Raman spectra alone; and 14A1 + 8B1 + 14B2, seen in both Raman and infrared spectra.", "Only a few kinds of bond are examined in naming a mode's motion, so it may also stretch others.", "The lines are at their harmonic, transverse frequencies. Stability away from Γ wasn't calculated. Intensities are areas, averaged over directions and for a mole of the formula as it's written. A relative one has the largest as 100, and is null where symmetry forbids the line. Brackets give the direction of the field that is absorbed. Only the main shares of the kinetic energy are given.", "The values leave out spin–orbit coupling.", "The remaining notes are on the crystal's structure and ground state.", "A partly filled 5f shell has several states in r²SCAN, and a calculation can end in one that is up to 0.1 eV per atom above the lowest, with another gap and another ranking of the magnetic orders.", "The ground state's moments on neptunium are the spins alone, without the orbital moments that spin–orbit coupling brings. The real moments on neptunium, and their order, may be quite different, or they may vanish.", "r²SCAN puts the filled 5f levels of neptunium too high and the empty ones too low, so the real gap may be much wider than r²SCAN's, as it was by 1.5 to 2 eV in our tests of three dioxides.", "r²SCAN can choose the wrong magnetic order, or give one to a crystal that really has none."], "caution": "The crystal's structure or ground state is in some doubt; see the notes after the results.", "values": {"infrared_active_lines": 36, "strongest_line_cm-1": 1507, "its_intensity_km_per_mol": 2070, "total_intensity_km_per_mol": 5197, "highest_polar_longitudinal_frequency_cm-1": 1616, "lines": [{"frequency_cm-1": 25, "symmetry": "A2", "relative_intensity": null, "raman_active": true, "kinetic_energy": "Np 70%, O 21%"}, {"frequency_cm-1": 36, "symmetry": "A1 (∥ c)", "relative_intensity": 0, "raman_active": true, "kinetic_energy": "Np 72%, O 20%"}, {"frequency_cm-1": 51, "symmetry": "B2 (∥ b)", "relative_intensity": 0, "raman_active": true, "kinetic_energy": "Np 70%, O 25%"}, {"frequency_cm-1": 81, "symmetry": "B1 (∥ a)", "relative_intensity": 2, "raman_active": true, "kinetic_energy": "Na 81%"}, {"frequency_cm-1": 90, "symmetry": "A2", "relative_intensity": null, "raman_active": true, "kinetic_energy": "Na 92%"}, {"frequency_cm-1": 124, "symmetry": "A2", "relative_intensity": null, "raman_active": true, "kinetic_energy": "O 100%", "motion": "turns CO₃ groups"}, {"frequency_cm-1": 126, "symmetry": "B1 (∥ a)", "relative_intensity": 0, "raman_active": true, "kinetic_energy": "O 90%"}, {"frequency_cm-1": 129, "symmetry": "A1 (∥ c)", "relative_intensity": 1, "raman_active": true, "kinetic_energy": "Na 46%, O 45%"}, {"frequency_cm-1": 140, "symmetry": "A1 (∥ c)", "relative_intensity": 0, "raman_active": true, "kinetic_energy": "O 69%, Na 26%"}, {"frequency_cm-1": 146, "symmetry": "B2 (∥ b)", "relative_intensity": 0, "raman_active": true, "kinetic_energy": "O 69%"}, {"frequency_cm-1": 160, "symmetry": "B2 (∥ b)", "relative_intensity": 0, "raman_active": true, "kinetic_energy": "Na 51%, O 33%"}, {"frequency_cm-1": 174, "symmetry": "B2 (∥ b)", "relative_intensity": 2, "raman_active": true, "kinetic_energy": "O 59%, Na 33%"}, {"frequency_cm-1": 180, "symmetry": "A1 (∥ c)", "relative_intensity": 0, "raman_active": true, "kinetic_energy": "O 66%", "motion": "shifts CO₃ groups"}, {"frequency_cm-1": 194, "symmetry": "A1 (∥ c)", "relative_intensity": 2, "raman_active": true, "kinetic_energy": "Na 48%, O 32%"}, {"frequency_cm-1": 197, "symmetry": "B2 (∥ b)", "relative_intensity": 2, "raman_active": true, "kinetic_energy": "O 59%, Na 33%"}, {"frequency_cm-1": 205, "symmetry": "A2", "relative_intensity": null, "raman_active": true, "kinetic_energy": "O 93%"}, {"frequency_cm-1": 208, "symmetry": "B1 (∥ a)", "relative_intensity": 6, "raman_active": true, "kinetic_energy": "O 82%"}, {"frequency_cm-1": 211, "symmetry": "A2", "relative_intensity": null, "raman_active": true, "kinetic_energy": "O 86%"}, {"frequency_cm-1": 225, "symmetry": "B2 (∥ b)", "relative_intensity": 7, "raman_active": true, "kinetic_energy": "O 77%, Np 17%"}, {"frequency_cm-1": 226, "symmetry": "A1 (∥ c)", "relative_intensity": 1, "raman_active": true, "kinetic_energy": "O 72%, Na 26%"}, {"frequency_cm-1": 228, "symmetry": "B1 (∥ a)", "relative_intensity": 0, "raman_active": true, "kinetic_energy": "O 97%"}, {"frequency_cm-1": 233, "symmetry": "A1 (∥ c)", "relative_intensity": 0, "raman_active": true, "kinetic_energy": "O 59%, Na 20%, Np 17%"}, {"frequency_cm-1": 239, "symmetry": "B2 (∥ b)", "relative_intensity": 1, "raman_active": true, "kinetic_energy": "Na 50%, O 44%"}, {"frequency_cm-1": 272, "symmetry": "B1 (∥ a)", "relative_intensity": 7, "raman_active": true, "kinetic_energy": "O 86%"}, {"frequency_cm-1": 284, "symmetry": "A2", "relative_intensity": null, "raman_active": true, "kinetic_energy": "O 88%"}, {"frequency_cm-1": 315, "symmetry": "A2", "relative_intensity": null, "raman_active": true, "kinetic_energy": "O 91%", "motion": "turns CO₃ groups"}, {"frequency_cm-1": 316, "symmetry": "B1 (∥ a)", "relative_intensity": 7, "raman_active": true, "kinetic_energy": "O 91%", "motion": "turns CO₃ groups"}, {"frequency_cm-1": 323, "symmetry": "B2 (∥ b)", "relative_intensity": 4, "raman_active": true, "kinetic_energy": "O 84%"}, {"frequency_cm-1": 325, "symmetry": "A1 (∥ c)", "relative_intensity": 0, "raman_active": true, "kinetic_energy": "O 86%"}, {"frequency_cm-1": 689, "symmetry": "A1 (∥ c)", "relative_intensity": 0, "raman_active": true, "kinetic_energy": "O 91%", "motion": "bends CO₃ groups"}, {"frequency_cm-1": 690, "symmetry": "B2 (∥ b)", "relative_intensity": 1, "raman_active": true, "kinetic_energy": "O 91%", "motion": "bends CO₃ groups"}, {"frequency_cm-1": 752, "symmetry": "B1 (∥ a)", "relative_intensity": 4, "raman_active": true, "kinetic_energy": "O 92%", "motion": "bends CO₃ groups"}, {"frequency_cm-1": 752, "symmetry": "A2", "relative_intensity": null, "raman_active": true, "kinetic_energy": "O 92%", "motion": "bends CO₃ groups"}, {"frequency_cm-1": 757, "symmetry": "A1 (∥ c)", "relative_intensity": 7, "raman_active": true, "kinetic_energy": "O 98%", "motion": "stretches Np–O"}, {"frequency_cm-1": 778, "symmetry": "B2 (∥ b)", "relative_intensity": 0, "raman_active": true, "kinetic_energy": "O 99%", "motion": "stretches Np–O"}, {"frequency_cm-1": 785, "symmetry": "A1 (∥ c)", "relative_intensity": 40, "raman_active": true, "kinetic_energy": "O 89%", "motion": "stretches Np–O"}, {"frequency_cm-1": 818, "symmetry": "B2 (∥ b)", "relative_intensity": 0, "raman_active": true, "kinetic_energy": "C 59%, O 38%", "motion": "bends CO₃ groups"}, {"frequency_cm-1": 830, "symmetry": "A1 (∥ c)", "relative_intensity": 0, "raman_active": true, "kinetic_energy": "C 78%, O 22%", "motion": "bends CO₃ groups"}, {"frequency_cm-1": 871, "symmetry": "B2 (∥ b)", "relative_intensity": 0, "raman_active": true, "kinetic_energy": "O 72%, C 19%", "motion": "stretches Np–O"}, {"frequency_cm-1": 1109, "symmetry": "A1 (∥ c)", "relative_intensity": 0, "raman_active": true, "kinetic_energy": "O 98%", "motion": "stretches C–O symmetrically"}, {"frequency_cm-1": 1110, "symmetry": "B2 (∥ b)", "relative_intensity": 0, "raman_active": true, "kinetic_energy": "O 98%", "motion": "stretches C–O symmetrically"}, {"frequency_cm-1": 1407, "symmetry": "A1 (∥ c)", "relative_intensity": 2, "raman_active": true, "kinetic_energy": "C 71%, O 29%", "motion": "stretches C–O antisymmetrically"}, {"frequency_cm-1": 1410, "symmetry": "B2 (∥ b)", "relative_intensity": 53, "raman_active": true, "kinetic_energy": "C 71%, O 29%", "motion": "stretches C–O antisymmetrically"}, {"frequency_cm-1": 1507, "symmetry": "B1 (∥ a)", "relative_intensity": 100, "raman_active": true, "kinetic_energy": "C 74%, O 26%", "motion": "stretches C–O antisymmetrically"}, {"frequency_cm-1": 1508, "symmetry": "A2", "relative_intensity": null, "raman_active": true, "kinetic_energy": "C 74%, O 26%", "motion": "stretches C–O antisymmetrically"}]}, "structure": {"cell": {"a": 4.89, "b": 4.385, "c": 10.602}, "sites": [["Na", "2a", 0, 0.2786, 0], ["Np", "2a", 0, 0.7662, 0.2551], ["C", "2a", 0, 0.85, 0.7518], ["O", "2a", 0, 0.1387, 0.7801], ["O", "2a", 0, 0.742, 0.4267], ["O", "2a", 0, 0.7802, 0.0819], ["O", "4b", 0.2322, 0.723, 0.7382]], "relaxed_in": "r²SCAN", "starting_structure": "a calculated one from the Materials Project"}, "ground_state": {"method": "r²SCAN", "program": "dft", "energy_above_hull_meV_per_atom": 0, "magnetic_order": "ferromagnetic", "kind_of_order_is_decided_in_this_method": false}, "notes_on_the_results": {"notes": ["The Born charges, as means over directions and each element's atoms, are 1.14 for Na, 4.10 for Np, 2.34 for C and −1.52 for O. A line's dipole needn't follow from the mean Born charges, since their principal values run from 0.44 to 3.89 for C and from −2.99 to −0.44 for O.", "The remaining notes are on the crystal's structure and ground state.", "The magnetic order is undecided, since the lowest states are too close to rank with confidence."]}, "run_times": {"this_property": ["r²SCAN finite-difference Γ-point phonons with their ground state (16 atoms, 64 k-points, spin-polarised): 17 min on 16 vCPUs (AMD EPYC).", "r²SCAN single point with Berry-phase polarisation (16 atoms, 126 k-points, spin-polarised): 1.8 min on 4 vCPUs (AMD EPYC).", "r²SCAN single point with Berry-phase polarisation, 30 runs (16 atoms, 126 k-points, spin-polarised): 60 s to 1.9 min each on 16 vCPUs (AMD EPYC), summing to 44 min.", "HSE06 single point (16 atoms, 24 k-points, spin-polarised): 3.0 min on 16 vCPUs (AMD EPYC).", "HSE06 DFPT permittivity and Born charges with their ground state (16 atoms, 24 k-points, spin-polarised): 16 min on 32 vCPUs (AMD EPYC).", "Together these used 26 vCPU-hours."]}}